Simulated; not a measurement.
{"fragment": "N2H4", "formula": "H4N2", "covered_by": "I*, 6 in the cell, or 5.3 a nm²", "face": "Mo(110)", "about": "Part of a network of reactions for the thermal atomic layer deposition of Mo on itself. The slab was cut from the crystal at rev-vdW-DF2's lattice (a = 3.149 Å), and is 6.7 Å thick, with its lowest 50% of atoms held. In rev-vdW-DF2's tests of this slab with Cl, CO and an adatom, a finer k-mesh than the energies' moved an energy of adsorption by up to 0.03 eV (1.5%), a wider cell (where the site was the same) by 0.02 eV (0.8%), and more held layers by 0.02 eV (0.9%), where the percentages are of those energies' mean size. ", "method": "Plane-wave PAW DFT in our DFT code. rev-vdW-DF2 made the structures and vibrations, from starts that learned potentials proposed, and r²SCAN+rVV10, optB88-vdW and RPBE are single points on those structures. optB88-vdW is close kin to rev-vdW-DF2, so their agreement shows little. RPBE has no dispersion, so it binds large fragments too weakly, to the slab and to each other. A star marks what is adsorbed. Energies are electronic, with no zero-point energy unless they say so. PET-MAD ran with D3 dispersion. The slab is Mo64, with its lowest 32 atoms held, in a cell of 1.12 nm² by 22.5 Å, with a dipole correction. Its k-mesh is 2×2 shifted for structures and 3×3 for energies, which are extrapolated from a Gaussian smearing of 0.2 eV. Each energy had a search for lower electronic states. rev-vdW-DF2's also tested for a magnet, and the other methods have spin only where it found one. In a bond or a structure the slab's atoms are marked (s) and the layer's (l), and z is from the slab's highest atom under the layer alone. Atoms count as bonded within 1.22 times the sum of their covalent radii plus 0.1 Å, and hollows of different stacking aren't told apart. Wavenumbers are with the slab held still, so by the reduced mass the stretch of a bond to one of its atoms is too low, by up to about half where that atom is much the lighter. The layer is held still too, so the stretch of a heavy atom's bond to one of its light atoms can be several times too low. The layer's copies are spectators, and whatever the equation names is added to them. Every structure has that same count, which stay whole on the slab but are arranged anew, and its energy is taken against the layer alone, as its own search arranged it, which needn't be the lowest way. What is added can squeeze the spectators into the rest of a small cell, which can cost more than on a wide face at this coverage. Only a metal atom that is added, bare or in a complex, may bond to spectators, and not if one of its ligands is their like. Any other bond to one counts as another species, and so as another step. Whether such a layer would form, or last at a process's temperature, isn't tested here.", "the_layer_alone_in_rev-vdW-DF2": {"copies_by_their_bonds": {"I to 3 Mo": 6}}, "known_errors": ["Against 9 binding energies of H, O and small molecules on Ru, Rh and Ir, derived from measurements, the mean absolute error was 0.33 eV (29% of the mean size) in rev-vdW-DF2, 0.49 (43%) in r²SCAN+rVV10, 0.33 (29%) in optB88-vdW and 0.29 (25%) in RPBE. In rev-vdW-DF2, all of them were too strong. RPBE's error is mostly that of NH₃ and two alkanes, which it binds too weakly or not at all. In rev-vdW-DF2, 7 differences between them of over 0.2 eV (0.61 on average) were 25% off, and 100% had the right sign. So rev-vdW-DF2 missed our pass mark (0.2 eV and 25%, with differences under 50% off and 85% right in sign). Trends between faces are barely tested. No measured case had a halogen, a precursor or a large ligand, or was on Mo or a compound.", "That check is of clean faces. Among spectators only two values were checked, water's binding among O on Ru and CO's barrier to burning among O on Rh (with 0.44 of a layer, against the measured 0.5), and the mean absolute error was 0.18 eV (20% of the mean size) in rev-vdW-DF2, 0.33 (37%) in r²SCAN+rVV10, 0.18 (21%) in optB88-vdW and 0.27 (30%) in RPBE. These are too few for a pass.", "A lower arrangement may exist. A fragment that is no step's reactant has seldom had such a start.", "Of 161 random states and tops on covered faces, a search twice as long from another seed found one lower by over 0.1 eV for 29 (18%), by 1.12 eV at most, and only a higher one for 25. It found one for 1 of the 2 that had none.", "In 14 random cases with no spin in the narrower cells, VASP's r²SCAN+rVV10 gave the saddles' heights over their two ends within 0.008 eV of this program's on average (1.0% of their mean size), and 0.04 eV at worst."], "search": "The learned potential PET-MAD relaxed 72 starts, and then 32 changes to the lowest. Another learned potential relaxed the lowest again. DFT relaxed 5 of the proposed structures.", "reaction": "N2H4(g) → N2H4*", "its_energy_eV": {"covered": {"rev-vdW-DF2": -1.29, "r²SCAN+rVV10": -1.44, "optB88-vdW": -1.31, "RPBE": -0.25, "range": "1.19 eV, 111% of their mean size (0.15 eV without RPBE)", "signs": "agree"}, "clean": {"rev-vdW-DF2": -1.73, "r²SCAN+rVV10": -1.88, "optB88-vdW": -1.71, "RPBE": -0.91}}, "rise_from_the_clean_face_eV": {"rev-vdW-DF2": 0.44, "r²SCAN+rVV10": 0.44, "optB88-vdW": 0.4, "RPBE": 0.67, "range": "0.27 eV, 55% of their mean size (0.04 eV without RPBE)", "signs": "agree"}, "in_rev-vdW-DF2": {"bonded": "N to 1 Mo (×2)", "bonded_on_the_clean_face": "N to 1 Mo (×2)", "bonds_to_the_slab_Å": {"N1–Mo(s)": [2.27], "N4–Mo(s)": [2.28]}, "own_bonds_Å": {"N1–H2": 1.03, "N1–H3": 1.04, "N1–N4": 1.47, "N4–H5": 1.03, "N4–H6": 1.03}, "bader_charge_e": 0.06, "bader_charges_e": {"N1": -0.75, "H2": 0.38, "H3": 0.4, "N4": -0.74, "H5": 0.38, "H6": 0.39}, "work_function_eV": {"the_layer_alone": 4.17, "with_it": 3.95}, "wavenumbers_cm-1": "151 172 195 328 394 467 542 919 1093 1104 1126 1330 1520 1533 3142 3249 3274 3340", "to_the_nearest_spectators_Å": ["H3–I(l) 2.63", "H2–I(l) 2.86", "H5–I(l) 2.94"], "structure_Å": "N1 0.00 0.00 2.14; H2 0.89 -0.10 2.65; H3 -0.70 -0.60 2.61; N4 -0.42 1.40 2.16; H5 -1.29 1.49 2.71; H6 0.31 1.96 2.62; Mo(s) 0.23 -0.55 -0.05; Mo(s) -0.68 1.99 -0.03; I(l) -1.45 -3.11 2.79; I(l) 3.28 1.44 2.31; I(l) -3.83 0.06 2.28"}, "run_times": ["a search for a fragment's layers with the learned potential PET-MAD (74 atoms): 528 s on 16 vCPUs (AMD EPYC).", "anneals by molecular dynamics, and relaxations with a learned potential, and not DFT (70 atoms): 91 s on one shared H100.", "relaxations with a learned potential, and not DFT, 2 runs (70 to 76 atoms): 1 s each on one shared H100.", "rev-vdW-DF2 relaxation of a slab in our DFT code, 9 runs (70 to 76 atoms): 46 to 195 s each on 16 vCPUs (AMD EPYC, Intel Xeon).", "rev-vdW-DF2 single point on a slab in our DFT code, with a search for lower electronic states, 3 runs (70 to 76 atoms): 26 to 257 s each on 16 vCPUs (AMD EPYC).", "a search for a fragment's poses with the learned potential PET-MAD (70 atoms): 176 s on 16 vCPUs (AMD EPYC).", "a search for a fragment's poses among spectators with the learned potential PET-MAD (76 atoms): 253 s on 16 vCPUs (Intel Xeon).", "r²SCAN+rVV10 single point on a slab in our DFT code, with a search for lower electronic states, 2 runs (70 to 76 atoms): 207 to 341 s each on 16 vCPUs (AMD EPYC, Intel Xeon).", "optB88-vdW single point on a slab in our DFT code, with a search for lower electronic states, 2 runs (70 to 76 atoms): 42 to 110 s each on 16 vCPUs (AMD EPYC, Intel Xeon).", "RPBE single point on a slab in our DFT code, with a search for lower electronic states, 2 runs (70 to 76 atoms): 35 to 67 s each on 16 vCPUs (AMD EPYC).", "rev-vdW-DF2 force constants of an adsorbate by finite differences in our DFT code (76 atoms): 932 s on 16 vCPUs (Intel Xeon)."]}